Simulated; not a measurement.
{"formula": "Cu2CdGeTe2S2", "space_group": "Fmm2", "property": "electric field gradients and quadrupole couplings", "method": {"name": "r²SCAN", "program": "dft", "known_error": "In our tests on 74 crystals, 83 quadrupole couplings of various elements lay typically 10% from the measured ones, and within 25% four times in five, though small ones can be far off."}, "notes": ["The gradients are for atoms at rest. Vzz is the tensor's principal value of largest size. A coupling is the size of eQVzz/h, for the isotope's tabulated quadrupole moment Q (Stone, IAEA, INDC(NDS)-0833, 2021).", "Spin–orbit coupling is left out, which can move the gradients at and beside Te. In our tests it moved some heavy elements' by next to nothing, and Bi's in Bi₂Se₃ by over half.", "The remaining notes are on the crystal's structure and ground state.", "r²SCAN puts Cu's and Ag's filled d levels too high, so such a compound's gap is typically 0.6 to 1.1 eV too narrow, and can close."], "caution": "Some of these results are doubtful; see the notes after them.", "structure": {"cell": {"a": 8.24, "b": 8.286, "c": 11.227}, "sites": [["Cu", "8b", 0.25, 0.25, 0], ["Cd", "4a", 0, 0, 0.2054], ["Ge", "4a", 0, 0, 0.716], ["Te", "8c", 0, 0.2394, 0.8628], ["S", "8d", 0.2224, 0, 0.5915]], "relaxed_in": "r²SCAN", "starting_structure": "a calculated one from the Open Quantum Materials Database"}, "values": {"sites": {"Cu": {"Vzz_1e21_V_per_m2": 1.85, "asymmetry": 0.42, "Vzz_axis": "at 84° to its shortest bond (to S)", "isotope": "63Cu", "quadrupole_coupling_size_MHz": 9.84, "highest_NQR_line_MHz": 5.06}, "Cd": {"Vzz_1e21_V_per_m2": 4.18, "asymmetry": 0.22}, "Ge": {"Vzz_1e21_V_per_m2": -2.33, "asymmetry": 0.92, "isotope": "73Ge", "quadrupole_coupling_size_MHz": 11.0, "highest_NQR_line_MHz": 1.71}, "Te": {"Vzz_1e21_V_per_m2": 45.8, "asymmetry": 0.58}, "S": {"Vzz_1e21_V_per_m2": 11.8, "asymmetry": 0.2, "isotope": "33S", "quadrupole_coupling_size_MHz": 19.8, "highest_NQR_line_MHz": 9.95}}}, "ground_state": {"method": "r²SCAN", "program": "dft", "energy_above_hull_meV_per_atom": 64, "magnetic_order": "none"}, "notes_on_the_results": {"notes": ["By Löwdin's projections, Cu's d orbitals hold 9.82 electrons, and dxy + dx²−y² − (dxz + dyz)/2 − dz² is 0.00, with z along the axis of Vzz. These counts move charge from anions to cations, so they compare only between sites with like neighbours, and to about 0.03 electron. A positive imbalance makes Vzz more positive, but uneven p orbitals, which aren't counted, often outweigh it.", "Where the asymmetry is near 1, Vzz's sign and axis say little."]}, "run_times": {"this_property": ["r²SCAN single point with electric field gradients (8 atoms, 200 k-points): 19 s on 4 vCPUs (AMD EPYC).", "r²SCAN single point (8 atoms, 200 k-points): 27 s on 4 vCPUs (AMD EPYC).", "Together these used 3.1 vCPU-minutes."]}}